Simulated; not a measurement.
{"material": "amorphous SiO₂/largely crystalline HfO₂ with an oxide layer of 50% Sc and 50% Zr", "family": "dipole layers between amorphous silica and largely crystalline hafnia", "design": {"dopant": "Sc", "codopant": "Zr", "share": 50}, "added_cations_1e14_per_cm2": {"Sc": 3.63, "Zr": 3.63}, "method": "Learned potentials made this structure. NEP89 quenched the two films, and PET-MAD relaxed them, and then, with every mass set to 25 u, melted the middle of the stack at 5000 K, held it at 3200 K for 4.5 ps, cooled it to 1400 K in 9 ps and then to 100 K, and relaxed it. r²SCAN at 500 eV (PAW, Γ point, dipole correction) then relaxed it for up to 12 steps, towards 0.12 eV/Å. Atoms tagged 0 stayed where the potentials put them, and those tagged 2 moved as one body. The undoped stacks' and crystalline oxides' values were calculated beforehand in the DFT code, with the same PAW files. A threshold shift is the vacuum step of a blank, which is the same stack with a layer of HfO₂, less this stack's.", "check_against_measurements": "This method missed its check: for six elements, differences between mean shifts were 0.32 V off, where 0.25 was allowed and predicting no change gives 0.44. That supports a large change's direction, and not its size. The other quantities are unchecked. Measured with Sc alone, in other stacks: −0.05 V for a whole film of its oxide, with fixed charge taken out (Adachi et al., ECS Transactions 11(4), 157, 2007). No measured shift was compared for Zr.", "limits": "There is no silicon channel, gate metal or fixed charge, and the layer was put at the interface by hand. The potentials have no explicit long-range electrostatics. PET-MAD's energies favour large dipoles more than r²SCAN's do, so it probably exaggerates differences between layers. The slab's free faces can set its gap. The melt's height is fixed by an assumed volume for each oxide, which the added thickness mostly repeats.", "note": "This is one small glass. Its step scatters from glass to glass by 0.6 to 1.2 V, depending on the layer, so only the mean of many is a prediction. A state's shares are as the DFT code divides it among the atoms, and another division would give other shares.", "zero_of_the_shifts": "The blank only adds HfO₂ to HfO₂, which should shift nothing, yet its vacuum step lies 0.26 ± 0.05 V from that of the stack with no layer, for an unknown cause. So the zero of these shifts is unsure by about that much, and those from the blank were mostly more negative than the measured ones. This layer's mean shift is negative from the blank and positive from the stack with no layer, so the calculation doesn't show which way it moves a threshold.", "threshold_shift_of_all_cells_V": {"mean": -0.01, "standard_error": 0.059, "cells": 127, "mean_from_the_stack_with_no_layer": 0.251}, "r2SCAN": {"vacuum_step_hafnia_less_silica_eV": -1.303, "slab_gap_eV": 4.458, "highest_filled_state_shares": {"Si": 0.0, "O": 0.95, "Hf": 0.04, "Sc": 0.0, "Zr": 0.0}, "lowest_empty_state_shares": {"Si": 0.0, "O": 0.39, "Hf": 0.6, "Sc": 0.01, "Zr": 0.0}, "threshold_shift_V": -0.609, "largest_force_left_eV_per_angstrom": 0.098, "dopants": {"Sc": {"effective_coordination_number": 5.19, "oxygen_bond_angstrom": 2.102, "share_of_its_oxygens_on_Si": 0.32, "share_of_its_oxygens_on_Hf": 0.63}, "Zr": {"effective_coordination_number": 5.12, "oxygen_bond_angstrom": 2.088, "share_of_its_oxygens_on_Si": 0.58, "share_of_its_oxygens_on_Hf": 0.32}}, "Si_O_Si_bridges": 41, "oxygens_on_one_Si": 14, "O_O_bonds": 0}, "structure_from_the_learned_potentials": {"cell_angstrom": [10.5, 10.5, 29.0], "elements": "Si Si O O O O Si Si O Si Si Si O O Si O O O O O Si Si Si O Si Si O O Si Si O Si O O O O O Si Si O O O O O O O O O O O Si O Si O O O Si O O O Si O O O O O O O O Si Si O O O O O O O O Hf Hf O Hf Hf O O Hf O O Hf Hf O O O Hf O O O O O O O Hf O O Hf Hf Hf Hf O O Hf Hf O O O Hf Hf O O O O O O Hf O O Hf Hf O O O O Hf O O Hf O O O Hf O Hf O Sc O O Sc Zr O Zr O O O O O Sc Zr Zr O Sc O O O O O", "tags": "0101000101110111110101010110000011101111000110111011010110100001100110101222221122222221122112121212111111122221122122211121221212122111112211111111111111111111111111", "positions_angstrom": [[0.085, 1.847, 6.267], [1.221, 8.349, 9.351], [5.733, 1.923, 8.929], [0.012, 4.319, 12.567], [9.48, 2.924, 5.636], [9.494, 8.159, 6.207], [8.336, 3.964, 6.262], [0.224, 0.273, 12.535], [6.788, 7.422, 5.977], [3.174, 4.388, 10.808], [5.65, 1.413, 10.523], [3.076, 10.158, 11.343], [6.843, 3.628, 5.688], [1.619, 4.966, 10.658], [4.423, 6.929, 11.026], [4.058, 9.347, 12.309], [5.716, 7.161, 12.038], [6.852, 0.397, 10.916], [8.656, 5.58, 6.158], [4.965, 1.129, 19.114], [0.212, 9.227, 6.558], [6.745, 3.427, 12.667], [4.4, 2.756, 8.534], [4.147, 6.465, 17.173], [8.275, 7.118, 6.639], [8.801, 7.723, 9.663], [2.082, 9.344, 10.321], [4.267, 8.167, 5.195], [3.259, 9.254, 5.946], [3.869, 7.798, 8.314], [1.657, 8.867, 5.834], [5.261, 3.991, 5.949], [8.163, 2.755, 13.013], [7.978, 6.733, 10.629], [10.425, 7.527, 9.941], [4.216, 2.88, 5.324], [4.131, 0.768, 10.725], [9.538, 8.048, 13.72], [7.277, 6.55, 12.058], [3.497, 3.217, 9.766], [1.594, 2.156, 5.718], [10.28, 0.24, 6.071], [2.362, 7.375, 8.742], [4.624, 7.943, 9.761], [3.17, 6.918, 12.098], [8.092, 7.309, 8.259], [8.496, 1.449, 9.259], [9.647, 0.607, 11.371], [5.892, 2.725, 11.464], [3.715, 9.208, 7.516], [8.353, 5.051, 16.621], [8.506, 9.29, 9.866], [5.203, 6.975, 5.874], [3.049, 1.698, 14.883], [8.313, 3.641, 7.843], [8.888, 8.72, 15.061], [8.399, 0.307, 10.383], [0.012, 2.103, 7.868], [8.18, 7.414, 13.056], [4.516, 6.73, 7.314], [3.172, 1.799, 5.995], [5.078, 5.465, 5.249], [3.427, 1.845, 7.606], [3.19, 4.07, 12.406], [9.824, 3.689, 9.95], [3.462, 0.288, 5.438], [4.916, 3.97, 7.561], [4.275, 3.527, 16.693], [1.309, 2.465, 11.286], [9.313, 2.744, 8.736], [0.474, 3.798, 11.077], [0.502, 9.185, 8.176], [0.728, 7.756, 16.307], [4.349, 4.283, 21.992], [1.872, 2.527, 23.75], [4.681, 6.032, 23.803], [9.931, 2.525, 23.804], [1.872, 6.03, 23.75], [2.145, 7.715, 18.49], [1.259, 3.834, 19.756], [3.238, 9.529, 22.276], [7.121, 9.531, 23.748], [5.826, 7.778, 23.378], [0.574, 4.274, 23.379], [4.348, 0.78, 21.993], [1.821, 7.78, 21.791], [0.574, 7.776, 23.378], [0.229, 2.578, 16.268], [7.368, 8.814, 17.452], [0.577, 0.775, 23.379], [8.489, 9.528, 22.276], [0.194, 2.332, 19.162], [3.995, 9.121, 17.476], [9.601, 0.777, 21.992], [4.233, 8.027, 19.18], [7.071, 7.776, 21.791], [8.059, 2.432, 20.173], [1.872, 9.528, 23.75], [2.581, 1.196, 17.452], [7.123, 6.031, 23.751], [5.703, 3.967, 19.051], [3.11, 9.508, 20.174], [7.478, 4.249, 19.661], [8.26, 9.711, 20.214], [2.192, 4.22, 18.018], [0.853, 7.447, 19.886], [4.114, 4.9, 18.396], [3.237, 6.032, 22.277], [5.824, 0.778, 23.379], [4.68, 9.528, 23.803], [7.119, 2.528, 23.748], [2.66, 7.737, 16.442], [9.552, 8.436, 16.969], [9.932, 6.026, 23.801], [1.821, 4.279, 21.793], [5.788, 3.322, 13.982], [8.488, 2.526, 22.278], [8.488, 6.026, 22.276], [4.678, 2.532, 23.805], [8.187, 6.068, 20.191], [2.949, 2.692, 20.163], [0.197, 6.901, 13.66], [9.599, 4.274, 21.993], [5.949, 6.837, 18.781], [3.238, 2.531, 22.276], [7.071, 0.778, 21.792], [9.729, 8.088, 18.992], [5.823, 4.28, 23.38], [2.252, 2.943, 16.268], [7.068, 4.28, 21.794], [8.404, 6.598, 17.094], [1.821, 0.781, 21.792], [9.599, 7.777, 21.989], [7.538, 7.938, 19.52], [2.897, 6.579, 14.679], [3.481, 6.072, 20.025], [6.776, 0.581, 19.731], [0.412, 5.612, 19.839], [4.35, 7.78, 21.99], [9.931, 9.526, 23.803], [9.434, 1.939, 17.647], [9.572, 10.483, 17.051], [3.118, 0.871, 19.344], [3.122, 9.166, 15.028], [6.283, 7.069, 16.683], [1.61, 3.944, 14.536], [0.224, 1.454, 13.655], [2.196, 2.382, 13.127], [9.64, 3.093, 14.348], [5.69, 7.843, 14.994], [1.683, 5.648, 13.282], [7.486, 1.171, 17.96], [5.836, 9.19, 19.765], [10.282, 9.292, 12.969], [7.041, 4.997, 12.36], [9.226, 4.797, 15.318], [7.532, 0.031, 16.284], [4.185, 7.968, 13.752], [6.032, 2.902, 15.832], [5.718, 0.836, 15.82], [3.834, 0.21, 16.086], [4.332, 5.456, 10.387], [8.644, 4.03, 17.897], [1.903, 0.295, 12.325], [6.738, 4.903, 16.327], [8.144, 2.193, 15.728]]}, "structure_after_r2SCAN": {"cell_angstrom": [10.5, 10.5, 29.0], "elements": "Si Si O O O O Si Si O Si Si Si O O Si O O O O O Si Si Si O Si Si O O Si Si O Si O O O O O Si Si O O O O O O O O O O O Si O Si O O O Si O O O Si O O O O O O O O Si Si O O O O O O O O Hf Hf O Hf Hf O O Hf O O Hf Hf O O O Hf O O O O O O O Hf O O Hf Hf Hf Hf O O Hf Hf O O O Hf Hf O O O O O O Hf O O Hf Hf O O O O Hf O O Hf O O O Hf O Hf O Sc O O Sc Zr O Zr O O O O O Sc Zr Zr O Sc O O O O O", "tags": "0101000101110111110101010110000011101111000110111011010110100001100110101222221122222221122112121212111111122221122122211121221212122111112211111111111111111111111111", "positions_angstrom": [[0.085, 1.847, 6.267], [1.219, 8.346, 9.347], [5.733, 1.923, 8.929], [0.01, 4.316, 12.588], [9.48, 2.924, 5.636], [9.494, 8.159, 6.207], [8.336, 3.964, 6.262], [0.218, 0.282, 12.539], [6.788, 7.422, 5.977], [3.171, 4.373, 10.822], [5.663, 1.407, 10.522], [3.074, 10.148, 11.348], [6.843, 3.628, 5.688], [1.62, 4.956, 10.678], [4.43, 6.913, 11.033], [4.046, 9.326, 12.312], [5.726, 7.145, 12.04], [6.862, 0.385, 10.909], [8.656, 5.58, 6.158], [4.952, 1.122, 19.151], [0.212, 9.227, 6.558], [6.761, 3.421, 12.681], [4.4, 2.756, 8.534], [4.144, 6.456, 17.183], [8.275, 7.118, 6.639], [8.805, 7.72, 9.661], [2.086, 9.342, 10.316], [4.267, 8.167, 5.195], [3.259, 9.254, 5.946], [3.869, 7.798, 8.314], [1.657, 8.867, 5.834], [5.261, 3.991, 5.949], [8.173, 2.751, 13.048], [7.98, 6.741, 10.633], [10.428, 7.512, 9.93], [4.216, 2.88, 5.324], [4.143, 0.762, 10.753], [9.538, 8.047, 13.724], [7.285, 6.539, 12.059], [3.506, 3.205, 9.778], [1.594, 2.156, 5.718], [10.28, 0.24, 6.071], [2.362, 7.375, 8.742], [4.62, 7.927, 9.766], [3.175, 6.901, 12.109], [8.092, 7.309, 8.259], [8.494, 1.449, 9.254], [9.648, 0.628, 11.373], [5.923, 2.712, 11.47], [3.715, 9.208, 7.516], [8.367, 5.061, 16.639], [8.534, 9.291, 9.863], [5.203, 6.975, 5.874], [3.046, 1.685, 14.911], [8.313, 3.641, 7.843], [8.891, 8.704, 15.068], [8.41, 0.307, 10.379], [0.012, 2.103, 7.868], [8.19, 7.389, 13.067], [4.516, 6.73, 7.314], [3.172, 1.799, 5.995], [5.078, 5.465, 5.249], [3.427, 1.845, 7.606], [3.189, 4.059, 12.422], [9.833, 3.677, 9.957], [3.462, 0.288, 5.438], [4.916, 3.97, 7.561], [4.273, 3.531, 16.711], [1.306, 2.462, 11.32], [9.313, 2.744, 8.736], [0.468, 3.794, 11.1], [0.502, 9.185, 8.176], [0.741, 7.791, 16.319], [4.336, 4.298, 22.021], [1.859, 2.543, 23.778], [4.668, 6.048, 23.832], [9.918, 2.54, 23.833], [1.86, 6.045, 23.779], [2.141, 7.704, 18.522], [1.267, 3.863, 19.771], [3.225, 9.544, 22.306], [7.108, 9.546, 23.777], [5.813, 7.794, 23.407], [0.562, 4.29, 23.408], [4.336, 0.796, 22.022], [1.808, 7.795, 21.82], [0.561, 7.791, 23.407], [0.231, 2.553, 16.293], [7.363, 8.819, 17.461], [0.564, 0.791, 23.408], [8.476, 9.544, 22.305], [0.187, 2.372, 19.187], [3.991, 9.117, 17.507], [9.588, 0.792, 22.02], [4.231, 8.031, 19.216], [7.058, 7.791, 21.82], [8.045, 2.443, 20.201], [1.859, 9.543, 23.778], [2.592, 1.2, 17.487], [7.11, 6.046, 23.78], [5.73, 3.988, 19.048], [3.092, 9.518, 20.2], [7.485, 4.264, 19.694], [8.257, 9.723, 20.239], [2.183, 4.235, 18.029], [0.838, 7.486, 19.915], [4.124, 4.9, 18.402], [3.225, 6.047, 22.306], [5.811, 0.794, 23.408], [4.667, 9.544, 23.832], [7.106, 2.543, 23.777], [2.668, 7.73, 16.464], [9.557, 8.445, 16.972], [9.919, 6.042, 23.83], [1.808, 4.294, 21.822], [5.789, 3.327, 13.989], [8.475, 2.541, 22.306], [8.476, 6.042, 22.305], [4.665, 2.547, 23.834], [8.179, 6.087, 20.218], [2.942, 2.71, 20.187], [0.212, 6.917, 13.664], [9.586, 4.29, 22.022], [5.945, 6.853, 18.78], [3.226, 2.546, 22.305], [7.058, 0.793, 21.821], [9.719, 8.093, 18.993], [5.81, 4.295, 23.409], [2.249, 2.936, 16.293], [7.056, 4.295, 21.822], [8.409, 6.612, 17.095], [1.808, 0.796, 21.821], [9.587, 7.793, 22.018], [7.535, 7.948, 19.534], [2.886, 6.57, 14.701], [3.505, 6.06, 20.043], [6.774, 0.593, 19.767], [0.434, 5.649, 19.895], [4.337, 7.796, 22.019], [9.918, 9.541, 23.832], [9.424, 1.944, 17.676], [9.559, 10.494, 17.062], [3.111, 0.884, 19.384], [3.138, 9.154, 15.05], [6.284, 7.067, 16.688], [1.612, 3.924, 14.552], [0.232, 1.447, 13.674], [2.216, 2.37, 13.156], [9.651, 3.086, 14.386], [5.676, 7.836, 15.004], [1.685, 5.639, 13.305], [7.484, 1.17, 17.994], [5.831, 9.196, 19.792], [10.247, 9.306, 12.965], [7.054, 4.985, 12.358], [9.271, 4.796, 15.355], [7.511, 0.034, 16.315], [4.174, 7.955, 13.763], [6.03, 2.924, 15.846], [5.715, 0.868, 15.869], [3.838, 0.204, 16.125], [4.332, 5.439, 10.406], [8.643, 4.046, 17.92], [1.892, 0.279, 12.323], [6.755, 4.911, 16.32], [8.136, 2.22, 15.772]]}, "run_times": ["melt and quench of 2 cells with the learned potential PET-MAD, 64 runs (166 atoms): 2,042 to 5,586 s each on 4 vCPUs (AMD EPYC, Intel Xeon).", "r²SCAN relaxation, 128 runs (166 atoms): 121 to 901 s each on 16 vCPUs (AMD EPYC, Intel Xeon).", "HSE06 single point, 4 runs (166 atoms): 577 to 1,641 s each on 16 vCPUs (AMD EPYC, Intel Xeon)."]}